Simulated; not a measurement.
{"property": "formation energy and charge levels of a defect in a 2D semiconductor or insulator", "host": "monolayer WS₂ (2H)", "formula": "WS2", "defect": "Co on a site of W beside a vacancy on a site of S", "symbol": "Co_W–v_S", "series": ["Atoms on a site of W, beside a vacancy on a site of S, in monolayer WS₂, with what is put in changing", "Monolayers with Co on the site of a cation beside a vacancy on the site of an anion, with the host changing"], "method": "Plane-wave PAW DFT in our DFT code, on a free-standing monolayer that repeats only in its plane, with no symmetry and no vibrations. r²SCAN+rVV10 made 92 rough relaxations in a cell of 48 sites at one k-point, from different sites, remade bonds, random moves and net spins, and from the lowest neutral shapes among 120 relaxations in the learned potential PET-MAD and in another. r²SCAN+rVV10 relaxed the lowest few at each charge in the main cell of 108 sites at Γ, and HSE06, which has no dispersion here, relaxed the lowest few of those, and each charge's shape at the next. r²SCAN+rVV10 also tried HSE06's lowest. rev-vdW-DF2 relaxed only r²SCAN+rVV10's lowest, or failing that HSE06's. Each of these three functionals has its own lattice, which is held. Forces were brought under 0.025 eV/Å. The charges from −2 to +2 were tried. The screened hybrid is a single point on HSE06's structure. It is r²SCAN with a share of exact exchange that follows the sheet's calculated screening, from 7% at short range to 100% at long range. Spin–orbit coupling is only in the values that name it, which are single points with any moment along the normal. Each listed charge's lowest state in the main cell was tested by our DFT code's search for lower electronic states. A charged cell is corrected to a lone defect by our own form of the dielectric-slab correction (after Komsa and others, Phys. Rev. X 4, 031044), with r²SCAN+rVV10's static polarisabilities and the far atoms' potentials. The large cell has 243 sites.", "lab_check_and_known_error": "This kind missed its lab check for levels, sites and ionisation energies, and passed it for the type of doping. The levels were measured by tunnelling in Mo and W dichalcogenides on substrates, while these sheets are free, and are themselves uncertain by 0.1 to 0.35 eV. With spin–orbit shifts added, HSE06's one-electron levels missed 21 measured depths by 0.30 eV on average (14% of the gap, against a mark of 10%), mostly by being shallower, and ordered 87% of clearly different pairs rightly. Its charge transition levels missed 12 by 0.29 eV (15%), the screened hybrid's by 0.27 (14%), and both ordered only 55% rightly. HSE06 had the measured type of doping in 24 of 26 cases, and the site, shape or spin in 10 of 14, some of them measured on thicker crystals, and two hosts' ionisation energies missed by 3% on average. Before doubtful measurements were set aside those were 25 of 29, 10 of 15 and, for three hosts, 6%. No formation energy was checked against a measurement. In r²SCAN+rVV10, and mostly in Mo and W dichalcogenides, a cell about twice as large moved formation energies and levels by 0.02 eV on average (under 1% of the mean energy or gap), though a shallow carrier's can move by 0.2. In that functional VASP repeated 49 formation energies to 0.02 eV on average (0.7% of their mean size), and 99 levels to under 0.01 eV (0.3% of the gap). In 59 cases from across this kind, a search with three times the starts found an HSE06 state that was over 0.1 eV lower (4% of a typical gap) at 10 of 195 charges, by up to 0.85 eV, though at none in a Mo or W dichalcogenide.", "definitions": "A defect counts as named while its guests stay near their sites and no other atom leaves its own by most of a bond. Other defects of the same atoms, such as swaps, weren't searched in full. Charge transition levels are thermodynamic, between the lowest shapes and spins found at each charge, and include the weakly screened energy of charging a sheet in vacuum. Of the band gaps, only the screened hybrid's and G₀W₀'s have that energy too, so a level just beyond another method's edge (a negative depth) can be inside a free sheet's gap. The screened hybrid's depths can be a few tenths of an eV too large, as its gap is mostly wider than G₀W₀'s and lacks spin–orbit coupling. A substrate or a dielectric would narrow the gap, and make donors and acceptors shallower. A carrier spreads over the cell if its mean weight on the outer half of the atoms is over 60% of that on all. A charge that is only such a carrier isn't counted, and a method that doesn't hold a charge has no value for its levels. A defect that is positive at mid-gap acts as a donor, and one that is negative as an acceptor, while a neutral one may still be a deep trap. There two charges are given where a level lies within 0.1 eV, and a neutral defect's spread carrier counts as given up. The screening length is 2π times the in-plane polarisability. One-electron levels are Kohn–Sham eigenvalues above that method's valence band, aligned by the far atoms with no charge correction. They're among the ten bands on either side of the last filled one, less those that spread over the cell. Without spin or spin–orbit coupling each holds two electrons. HSE06's solid reservoirs have r²SCAN+rVV10's cells, which are scaled to its own minimum unless they hold layers, chains or molecules. In a limit that is rich in one of the host's elements, the monolayer sets the other's, and no further compound is considered. A method in which the monolayer is unstable against its elements has no such limits. Heights count from the bent sheet, and nearest atoms are in Å from the defect's middle, with z along the normal. Moments are Hirshfeld's. A small v is a vacancy.", "notes": ["The functionals differ over magnetic metals, and HSE06 suits them least, so formation energies from metallic Co are less sure, though the levels don't rest on that. In HSE06, r²SCAN+rVV10 and rev-vdW-DF2 that metal has 2.0, 1.7 and 1.6 μB, and a cohesion of 3.2, 4.9 and 5.2 eV an atom.", "Co_W–v_S(+1) has opposed moments in HSE06, which favours them, so it may be a broken-symmetry stand-in for the true spin state. Its largest moment is 0.5 μB there, and 0.0 in r²SCAN+rVV10.", "Co_W–v_S(-2) is counted, in r²SCAN+rVV10 and the runs that start from it, with a net spin of 1 μB and another shape. There: One Co lies 0.19 Å along the normal and 0.57 Å sideways from a site of W, with 5 S at 2.20 (×2), 2.22 (×2) and 2.29 Å and 4 W at 2.73 (×2) and 3.30 (×2) Å. A site of S is empty, and around it W–W is 3.15 Å, against 3.17 Å in the perfect sheet. The two sites are 2.40 Å apart.", "In r²SCAN+rVV10 the level to the charge +2 lies well inside the valence band, and isn't listed."], "host_values": {"lattice_constants_Å": {"HSE06": [3.159], "r²SCAN+rVV10": [3.17], "rev-vdW-DF2": [3.173]}, "bonds_in_HSE06_Å": {"W–S": [2.4]}, "band_gap_eV": {"HSE06": 2.36, "screened hybrid": 2.93, "r²SCAN+rVV10": 1.97, "rev-vdW-DF2": 1.86, "r²SCAN+rVV10 with spin–orbit coupling": 1.71, "G₀W₀ from r²SCAN, on HSE06's structure": 2.7}, "valence_band_from_the_vacuum_eV": {"HSE06": -6.11, "screened hybrid": -6.43, "r²SCAN+rVV10": -5.95, "rev-vdW-DF2": -5.93, "r²SCAN+rVV10 with spin–orbit coupling": -5.72}, "static_screening_length_in_r²SCAN+rVV10_Å": 37.7, "formation_energy_eV_per_formula_unit": {"HSE06": -2.74, "r²SCAN+rVV10": -2.55, "rev-vdW-DF2": -2.49}}, "formation_energy_when_neutral_eV": {"from hcp Co, bcc W and α-S": {"HSE06": 5.67, "r²SCAN+rVV10": 5.32, "rev-vdW-DF2": 5.03, "r²SCAN+rVV10 in the large cell": 5.33}, "on the two limits": "They are lower bounds, since a guest's own compounds with the host's elements may form first, which can raise them by several eV.", "W-rich, with Co from hcp Co": {"HSE06": 4.3, "r²SCAN+rVV10": 4.04, "rev-vdW-DF2": 3.78}, "S-rich, with Co from hcp Co": {"HSE06": 2.93, "r²SCAN+rVV10": 2.77, "rev-vdW-DF2": 2.54}}, "energy_to_part_it_into_its_two_neutral_defects_eV": {"HSE06": 1.47, "r²SCAN+rVV10": 1.68, "rev-vdW-DF2": 1.86}, "charge_with_the_Fermi_level_at_mid_gap": {"HSE06": "0", "screened hybrid": "0", "r²SCAN+rVV10": "0", "rev-vdW-DF2": "0"}, "charges_stable_within_the_gap": {"HSE06": [1, 0, -1], "screened hybrid": [1, 0, -1]}, "charge_transition_levels": [{"transition": "(+1/0)", "from_the_vacuum_eV": {"HSE06": -5.75, "screened hybrid": -5.73, "r²SCAN+rVV10": -5.67, "rev-vdW-DF2": -5.64, "r²SCAN+rVV10 with spin–orbit coupling": -5.66, "r²SCAN+rVV10 in the large cell": -5.69}, "above_the_valence_band_eV": {"HSE06": 0.36, "screened hybrid": 0.71, "r²SCAN+rVV10": 0.28, "rev-vdW-DF2": 0.29, "r²SCAN+rVV10 with spin–orbit coupling": 0.07, "r²SCAN+rVV10 in the large cell": 0.26}, "below_the_conduction_band_eV": {"HSE06": 2.0, "screened hybrid": 2.22, "r²SCAN+rVV10": 1.69, "rev-vdW-DF2": 1.57, "r²SCAN+rVV10 with spin–orbit coupling": 1.64, "r²SCAN+rVV10 in the large cell": 1.71}}, {"transition": "(0/-1)", "from_the_vacuum_eV": {"HSE06": -4.7, "screened hybrid": -4.64, "r²SCAN+rVV10": -4.61, "rev-vdW-DF2": -4.63, "r²SCAN+rVV10 with spin–orbit coupling": -4.61, "r²SCAN+rVV10 in the large cell": -4.62}, "above_the_valence_band_eV": {"HSE06": 1.42, "screened hybrid": 1.79, "r²SCAN+rVV10": 1.34, "rev-vdW-DF2": 1.29, "r²SCAN+rVV10 with spin–orbit coupling": 1.11, "r²SCAN+rVV10 in the large cell": 1.34}, "below_the_conduction_band_eV": {"HSE06": 0.95, "screened hybrid": 1.14, "r²SCAN+rVV10": 0.63, "rev-vdW-DF2": 0.57, "r²SCAN+rVV10 with spin–orbit coupling": 0.6, "r²SCAN+rVV10 in the large cell": 0.64}}, {"transition": "(-1/-2)", "caution": "Some of these results are doubtful; see the notes after them.", "from_the_vacuum_eV": {"HSE06": -3.5, "screened hybrid": -3.33, "r²SCAN+rVV10": -3.28, "rev-vdW-DF2": -3.32, "r²SCAN+rVV10 with spin–orbit coupling": -3.29, "r²SCAN+rVV10 in the large cell": -3.29}, "above_the_valence_band_eV": {"HSE06": 2.62, "screened hybrid": 3.1, "r²SCAN+rVV10": 2.67, "rev-vdW-DF2": 2.61, "r²SCAN+rVV10 with spin–orbit coupling": 2.44, "r²SCAN+rVV10 in the large cell": 2.67}, "below_the_conduction_band_eV": {"HSE06": -0.26, "screened hybrid": -0.17, "r²SCAN+rVV10": -0.7, "rev-vdW-DF2": -0.75, "r²SCAN+rVV10 with spin–orbit coupling": -0.73, "r²SCAN+rVV10 in the large cell": -0.69}, "notes_on_the_results": {"caution": ["At the charge -2, r²SCAN+rVV10 has another shape or spin than HSE06, and rev-vdW-DF2 starts from that."]}}], "agreement_of_the_methods": "HSE06, r²SCAN+rVV10 and rev-vdW-DF2 agree on the sign of the formation energy from the elements, and span 0.64 eV, or 11% of the largest. HSE06, screened hybrid, r²SCAN+rVV10 and rev-vdW-DF2 agree on its charge at mid-gap. From the vacuum, the 4 functionals' (+1/0) levels span 0.11 eV, or 5% of HSE06's gap. From the vacuum, the 4 functionals' (0/-1) levels span 0.09 eV, or 4% of HSE06's gap. From the vacuum, the 4 functionals' (-1/-2) levels span 0.22 eV, or 9% of HSE06's gap.", "states": [{"charge": 1, "method": "HSE06", "net_spin_μB": 0, "structure": "One Co lies 0.16 Å along the normal and 0.35 Å sideways from a site of W, with 5 S at 2.21 (×2), 2.25 (×2) and 2.31 Å and 4 W at 2.88 (×2), 3.17 and 3.19 Å. A site of S is empty, and around it W–W is 3.05 Å, against 3.16 Å in the perfect sheet. The two sites are 2.40 Å apart.", "largest_moments_μB": ["Co 0.45", "W -0.29", "W 0.28", "W -0.12", "W -0.10", "W -0.05"], "Bader_charges_e": ["Co +0.55"], "one_electron_levels_in_the_gap_eV": {"HSE06": ["0.01: up, filled, 63% on W, 36% on S", "1.00: up, empty, 57% on W, 36% on S, 7% on Co", "1.44: up, empty, 46% on W, 37% on S, 17% on Co", "1.57: up, empty, 59% on W, 33% on S, 7% on Co", "2.16: up, empty, 70% on W, 28% on S", "0.01: down, filled, 62% on W, 36% on S", "1.04: down, empty, 55% on W, 35% on S, 10% on Co", "1.55: down, empty, 59% on W, 33% on S, 8% on Co", "2.06: down, empty, 48% on W, 28% on S, 24% on Co", "2.19: down, empty, 64% on W, 28% on S, 8% on Co"], "r²SCAN+rVV10 with spin–orbit coupling": ["0.50 (×2): empty", "0.93 (×2): empty", "1.00 (×2): empty", "1.43 (×2): empty", "1.55 (×2): empty"]}, "charge_correction_eV": 0.77, "nearest_atoms": ["Co 0.00 -1.08 -0.22", "S 0.00 0.90 -1.39", "S 1.50 -1.56 1.39", "S -1.50 -1.57 1.39", "S -1.59 -1.70 -1.64", "S 1.59 -1.69 -1.64", "W -1.52 2.08 -0.10", "W 1.53 2.09 -0.11", "W -1.59 -3.48 -0.06", "W 1.59 -3.48 -0.06", "S -3.03 1.09 1.48", "S 3.03 1.09 1.48", "S -1.53 3.80 1.54", "S 1.53 3.80 1.54", "W -3.15 -0.75 -0.08", "W 3.16 -0.75 -0.08", "S 0.00 -4.42 -1.60", "S 0.00 -4.36 1.52"], "next_states_found": [{"higher_by_eV": {"HSE06": 0.18}, "net_spin_μB": 2, "structure": "One Co lies 0.15 Å along the normal and 0.39 Å sideways from a site of W, with 5 S at 2.22 (×2), 2.25 (×2) and 2.31 Å and 4 W at 2.85 (×2) and 3.20 (×2) Å. A site of S is empty, and around it W–W is 3.18 Å, against 3.16 Å in the perfect sheet. The two sites are 2.40 Å apart."}]}, {"charge": 0, "method": "HSE06", "net_spin_μB": 1, "structure": "One Co lies 0.16 Å along the normal and 0.43 Å sideways from a site of W, with 5 S at 2.21 (×2), 2.24 (×2) and 2.31 Å and 4 W at 2.82 (×2) and 3.21 (×2) Å. A site of S is empty, and around it W–W is 3.08 Å, against 3.16 Å in the perfect sheet. The two sites are 2.40 Å apart.", "largest_moments_μB": ["Co 0.50", "W 0.20", "W 0.19", "W 0.12", "W 0.12", "W -0.10", "W -0.10"], "Bader_charges_e": ["Co +0.57"], "one_electron_levels_in_the_gap_eV": {"HSE06": ["0.08: up, filled, 63% on W, 34% on S", "0.50: up, filled, 59% on W, 36% on S, 5% on Co", "1.71 (×2): up, empty, 53% on W, 36% on S, 12% on Co", "2.26: up, empty, 74% on W, 24% on S", "0.25: down, filled, 64% on W, 33% on S", "1.34: down, empty, 54% on W, 35% on S, 11% on Co", "1.80: down, empty, 61% on W, 32% on S, 7% on Co", "2.35 (×2): down, empty, 57% on W, 28% on S, 15% on Co"], "r²SCAN+rVV10 with spin–orbit coupling": ["0.10: filled", "0.38: filled", "0.81: empty", "1.10: empty", "1.19 (×2): empty", "1.31: empty", "1.60: empty", "1.69 (×2): empty"]}, "nearest_atoms": ["Co 0.00 -1.13 -0.21", "S 0.00 0.89 -1.33", "S 1.51 -1.52 1.38", "S -1.51 -1.53 1.39", "S -1.61 -1.66 -1.64", "S 1.61 -1.65 -1.64", "W -1.54 2.09 -0.09", "W 1.54 2.08 -0.09", "W -1.61 -3.44 -0.06", "W 1.61 -3.44 -0.06", "S -3.06 1.13 1.49", "S 3.06 1.13 1.49", "S -1.53 3.83 1.54", "S 1.54 3.83 1.54", "W -3.18 -0.68 -0.08", "W 3.18 -0.68 -0.08", "S 0.00 -4.37 -1.59", "S 0.00 -4.31 1.51"], "next_states_found": [{"higher_by_eV": {"HSE06": 0.19}, "net_spin_μB": 1, "structure": "One S lies 1.26 Å inwards and 0.47 Å sideways from a site of S, with 1 Co at 2.08 Å and 2 W at 2.24 Å. One Co lies 0.08 Å along the normal and 0.71 Å sideways from a site of W, with 5 S at 2.08 and 2.21 (×4) Å and 4 W at 2.65 (×2) and 3.29 (×2) Å. A site of S is empty, and around it W–W is 3.28 Å, against 3.16 Å in the perfect sheet."}, {"higher_by_eV": {"HSE06": 0.43}, "net_spin_μB": 3, "structure": "One Co lies 0.13 Å along the normal and 0.23 Å sideways from a site of W, with 5 S at 2.27, 2.31 (×2) and 2.41 (×2) Å and 6 W at 2.95, 3.02, 3.15, 3.25, 3.34 and 3.41 Å. A site of S is empty, and around it W–W is 3.15 Å, against 3.16 Å in the perfect sheet. The two sites are 2.40 Å apart."}]}, {"charge": -1, "method": "HSE06", "net_spin_μB": 0, "structure": "One Co lies 0.16 Å along the normal and 0.55 Å sideways from a site of W, with 5 S at 2.21 (×4) and 2.29 Å and 4 W at 2.73 (×2) and 3.28 (×2) Å. A site of S is empty, and around it W–W is 3.18 Å, against 3.16 Å in the perfect sheet. The two sites are 2.40 Å apart.", "Bader_charges_e": ["Co +0.56"], "one_electron_levels_in_the_gap_eV": {"HSE06": ["0.32: filled, 61% on W, 33% on S, 6% on Co", "0.77: filled, 58% on W, 36% on S, 6% on Co", "1.93: empty, 62% on W, 33% on S, 5% on Co", "2.36: empty, 41% on W, 35% on S, 23% on Co"], "r²SCAN+rVV10 with spin–orbit coupling": ["0.24 (×2): filled", "0.66 (×2): filled", "1.32 (×2): empty", "1.56 (×2): empty"]}, "charge_correction_eV": 0.78, "nearest_atoms": ["Co 0.00 -1.19 -0.21", "S 0.00 0.88 -1.20", "S -1.63 -1.59 -1.64", "S 1.63 -1.59 -1.64", "S 1.53 -1.46 1.37", "S -1.53 -1.46 1.37", "W 1.59 2.10 -0.08", "W -1.59 2.10 -0.08", "W -1.62 -3.37 -0.06", "W 1.63 -3.37 -0.06", "S 1.55 3.87 1.54", "S -1.55 3.87 1.54", "S 3.11 1.19 1.51", "S -3.11 1.19 1.51", "W 3.22 -0.59 -0.09", "W -3.22 -0.59 -0.09", "S 0.00 -4.29 -1.59", "S 0.00 -4.23 1.50"], "next_states_found": [{"higher_by_eV": {"HSE06": 0.24}, "net_spin_μB": 2, "structure": "One Co lies 0.13 Å along the normal from a site of W, with 5 S at 2.31, 2.36 (×2) and 2.39 (×2) Å and 6 W at 3.14 (×3), 3.16 and 3.20 (×2) Å. A site of S is empty, and around it W–W is 2.96 Å, against 3.16 Å in the perfect sheet. The two sites are 2.40 Å apart."}, {"higher_by_eV": {"HSE06": 0.24}, "net_spin_μB": 2, "structure": "One Co lies 0.12 Å along the normal and 0.31 Å sideways from a site of W, with 5 S at 2.24 (×4) and 2.39 Å and 4 W at 2.93 (×2) and 3.17 (×2) Å. A site of S is empty, and around it W–W is 3.03 Å, against 3.16 Å in the perfect sheet. The two sites are 2.40 Å apart."}]}, {"charge": -2, "method": "HSE06", "net_spin_μB": 3, "structure": "One Co lies 0.12 Å along the normal and 0.10 Å sideways from a site of W, with 5 S at 2.30, 2.35 (×2) and 2.38 (×2) Å and 6 W at 3.08 (×2), 3.16, 3.18 and 3.24 (×2) Å. A site of S is empty, and around it W–W is 3.02 Å, against 3.16 Å in the perfect sheet. The two sites are 2.40 Å apart.", "largest_moments_μB": ["Co 2.30", "S 0.10", "S 0.10", "S 0.10", "S 0.10", "W 0.07", "W 0.07"], "Bader_charges_e": ["Co +0.83"], "one_electron_levels_in_the_gap_eV": {"HSE06": ["0.37: up, filled, 66% on W, 31% on S", "0.59: up, filled, 78% on S, 17% on Co, 5% on W", "1.03: up, filled, 58% on W, 38% on S", "1.07: up, filled, 51% on W, 42% on S, 7% on Co", "2.03: up, empty, 61% on W, 34% on S, 5% on Co", "0.36: down, filled, 53% on W, 29% on S, 18% on Co", "0.56 (×2): down, filled, 57% on W, 30% on S, 13% on Co", "2.26: down, empty, 63% on W, 24% on S, 13% on Co"], "r²SCAN+rVV10 with spin–orbit coupling": ["0.34: filled", "0.53: filled", "0.78: filled", "0.86: filled", "1.30: filled", "1.58: empty", "1.70: empty"]}, "charge_correction_eV": 3.18, "nearest_atoms": ["Co 0.00 -0.96 -0.19", "S 1.55 -1.70 1.42", "S -1.55 -1.71 1.43", "S 0.01 0.88 -1.57", "S -1.65 -1.83 -1.68", "S 1.66 -1.83 -1.68", "W -1.50 1.90 -0.14", "W 1.52 1.91 -0.14", "S -3.04 0.97 1.47", "S 3.05 0.97 1.47", "S -1.51 3.64 1.50", "S 1.53 3.64 1.50", "W -1.59 -3.60 -0.05", "W 1.60 -3.60 -0.05", "W -3.17 -0.86 -0.09", "W 3.18 -0.85 -0.09"], "next_states_found": [{"higher_by_eV": {"HSE06": 0.26}, "net_spin_μB": 1, "structure": "One Co lies 0.20 Å along the normal and 0.55 Å sideways from a site of W, with 5 S at 2.19 (×2), 2.22 (×2) and 2.28 Å and 4 W at 2.73 (×2) and 3.29 (×2) Å. A site of S is empty, and around it W–W is 3.16 Å, against 3.16 Å in the perfect sheet. The two sites are 2.40 Å apart."}, {"higher_by_eV": {"HSE06": 0.4}, "net_spin_μB": 5, "structure": "One Co lies 0.07 Å along the normal from a site of W, with 5 S at 2.39 Å and 6 W at 3.14 (×2), 3.16 (×2) and 3.20 (×2) Å. A site of S is empty, and around it W–W is 3.00 Å, against 3.16 Å in the perfect sheet. The two sites are 2.40 Å apart."}]}], "lowest_neutral_shapes_of_the_search": [{"method": "r²SCAN+rVV10, roughly, in the small cell", "above_the_lowest_eV": 0.0, "net_spin_μB": 1, "structure": "One Co lies 0.15 Å along the normal and 0.40 Å sideways from a site of W, with 5 S at 2.21 (×2), 2.24 (×2) and 2.30 Å and 4 W at 2.84, 2.86, 3.21 and 3.23 Å. A site of S is empty, and around it W–W is 3.11 Å, against 3.17 Å in the perfect sheet. The two sites are 2.40 Å apart."}, {"method": "r²SCAN+rVV10, roughly, in the small cell", "above_the_lowest_eV": 0.13, "net_spin_μB": 1, "structure": "One S lies 1.34 Å inwards and 0.46 Å sideways from a site of S, with 1 Co at 2.07 Å and 2 W at 2.24 Å. One Co lies 0.07 Å along the normal and 0.70 Å sideways from a site of W, with 5 S at 2.07 and 2.21 (×4) Å and 4 W at 2.64, 2.67, 3.25 and 3.36 Å. A site of S is empty, and around it W–W is 3.36 Å, against 3.17 Å in the perfect sheet."}, {"method": "r²SCAN+rVV10, roughly, in the small cell", "above_the_lowest_eV": 0.62, "net_spin_μB": 3, "structure": "One Co lies 0.11 Å along the normal and 0.10 Å sideways from a site of W, with 5 S at 2.22, 2.33, 2.37 (×2) and 2.39 Å and 6 W at 3.07, 3.09, 3.16, 3.19, 3.24 and 3.26 Å. A site of S is empty, and around it W–W is 3.12 Å, against 3.17 Å in the perfect sheet. The two sites are 2.40 Å apart."}, {"method": "r²SCAN+rVV10, roughly, in the small cell", "above_the_lowest_eV": 1.1, "net_spin_μB": 1, "structure": "One S lies 1.30 Å from the sheet's middle plane, bridging two atoms, with 1 Co at 2.21 Å and 2 W at 2.51 and 2.55 Å. One Co lies 0.23 Å along the normal and 0.38 Å sideways from a site of W, with 5 S at 2.19 (×2), 2.21 and 2.25 (×2) Å and 4 W at 2.85, 2.90, 3.13 and 3.23 Å. A site of S is empty, and around it W–W is 3.27 Å, against 3.17 Å in the perfect sheet. A site of S is empty, and around it W–W is 3.21 Å, against 3.17 Å in the perfect sheet."}], "run_times": ["r²SCAN+rVV10 single point in our DFT code (48 atoms): 13 s on 4 vCPUs (AMD EPYC).", "r²SCAN+rVV10 rough relaxations of the search, up to eight in turn, in our DFT code, 19 runs (47 atoms): 50 to 3,642 s each on 4 vCPUs (AMD EPYC, Intel Xeon).", "relaxations with a learned potential, and not DFT (47 atoms): 5 s on one shared H100.", "relaxations with the learned potential PET-MAD, and not DFT (47 atoms): 87 s on 16 vCPUs (Intel Xeon).", "r²SCAN+rVV10 single point in our DFT code, 6 runs (107 to 108 atoms): 25 to 162 s each on 16 vCPUs (AMD EPYC, Intel Xeon).", "r²SCAN+rVV10 relaxation in our DFT code, 16 runs (107 atoms): 85 to 396 s each on 16 vCPUs (AMD EPYC, AMD EPYC 9755, Intel Xeon).", "HSE06 single point in our DFT code (108 atoms): 15 s on one H200.", "HSE06 relaxation in our DFT code, 15 runs (107 atoms): 12 to 44 s each on one H100.", "HSE06 search for a lower electronic state in our DFT code, 4 runs (107 atoms): 45 to 64 s each on one H100.", "r²SCAN+rVV10 search for a lower electronic state in our DFT code, 5 runs (107 atoms): 240 to 711 s each on 16 vCPUs (AMD EPYC, Intel Xeon).", "screened hybrid single point in our DFT code (108 atoms): 26 s on one H100.", "screened hybrid single point with a search for a lower electronic state in our DFT code, 4 runs (107 atoms): 46 to 161 s each on one H100.", "rev-vdW-DF2 single point in our DFT code (108 atoms): 19 s on 16 vCPUs (AMD EPYC).", "rev-vdW-DF2 relaxation with a search for a lower electronic state in our DFT code, 4 runs (107 atoms): 80 to 594 s each on 16 vCPUs (Intel Xeon).", "r²SCAN+rVV10 spin–orbit single point in our DFT code (108 atoms): 12 s on one H200.", "r²SCAN+rVV10 spin–orbit single point with a search for a lower electronic state in our DFT code, 4 runs (107 atoms): 18 to 51 s each on one H100.", "r²SCAN+rVV10 single point in our DFT code (243 atoms): 13 s on one H200.", "r²SCAN+rVV10 relaxation in our DFT code, 4 runs (242 atoms): 19 to 31 s each on one H100."]}